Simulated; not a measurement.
{"formula": "YbMnSi", "space_group": "Pnma", "property": "magnetic moments under pressure", "method": {"name": "r²SCAN, from cells of slightly less and more volume with the shape and atoms relaxed, at 0 K", "program": "dft", "known_error": "In our tests of r²SCAN on three strongly magnetic metals, the net moment's fall with pressure was within 12% of the measured one in two of them, but three times too small in YFe₂, and in 29 crystals whose d ln m/d ln V was 1 or more, another meta-GGA found no magnetic order in half, and typically differed by a factor of two in the rest."}, "notes": ["r²SCAN can give V, Cr or Mn moments that are too large, or that the real metal lacks, and may then make it far too soft. In one test, on ten metals in which a third or more of the atoms were of those elements and had at least 1 μB, three bulk moduli were 24 to 43% below the measured ones, and the rest within 18%.", "The values leave out spin–orbit coupling.", "The remaining notes are on the crystal's structure and ground state.", "r²SCAN binds trivalent Yb too weakly, by about 0.6 eV for each Yb atom beyond its usual error, and divalent YbCl₂ by 0.4, in our tests against measurement. It also puts Yb's filled 4f levels too high, which narrows the gap of a compound of divalent Yb or closes it.", "r²SCAN can give a metal moments that are too large, or that the real one lacks, and can choose the wrong order.", "r²SCAN's large moments on Mn made several metals' volumes over 5% too large in our tests."], "caution": "The crystal's structure or ground state is in some doubt; see the notes after the results.", "values": {"log_moment_slope_with_log_volume": 0.5, "hydrostatic_bulk_modulus_GPa": 67.2}, "structure": {"cell": {"a": 7.057, "b": 4.204, "c": 7.734}, "sites": [["Yb", "4c", 0.0131, 0.25, 0.1858], ["Mn", "4c", 0.1425, 0.25, 0.5649], ["Si", "4c", 0.2817, 0.25, 0.8892]], "relaxed_in": "r²SCAN", "starting_structure": "a measured one from the Crystallography Open Database"}, "ground_state": {"method": "r²SCAN", "program": "dft", "energy_above_hull_meV_per_atom": null, "magnetic_order": "antiferromagnetic"}, "notes_on_the_results": {"notes": ["With 2% less and more volume (steps of 0.02 in ln V), and the shape and atoms relaxed, in the same magnetic order, the pressure changes by +1.40 and −1.29 GPa, which is a bulk modulus of 67.2 GPa. Each 1% of volume changes a by 0.30%, b by 0.26% and c by 0.43%.", "The integral of the spin density's size, which is 1.48 μB per atom, changes by −1.03% when squeezed and by +0.96% when stretched, so d ln m/d ln V is 0.50.", "The remaining notes are on the crystal's structure and ground state.", "Its volume ends 7% larger than in the measured structure from which it began, which is beyond the usual error.", "Learned potentials relaxed some other structures of this formula and put them higher, and DFT didn't calculate them, so one may still be lower."]}, "run_times": {"this_property": ["r²SCAN relaxation in a fixed cell, 6 runs (12 atoms, 400 k-points, spin-polarised): from 4.1 min to 7.8 min (both of those: 3 steps) on 16 vCPUs (AMD EPYC), summing to 34 min."]}}